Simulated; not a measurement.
{"formula": "MgFeTi4O10", "space_group": "Amm2", "property": "band gap", "method": {"name": "HSE06, without phonons or spin–orbit coupling", "program": "dft", "known_error": "In our tests on 44 magnetic insulators of 3d metals, HSE06 missed the measured gap, mostly an edge of absorption, by 0.7 eV on average, and was usually too wide."}, "notes": ["Those differ slightly, which adds to the error of any difference between the runs, and can by itself fail a check.", "Whether the gap is direct is judged in the zone of the magnetic cell, which is twice as large as the crystal's primitive cell and folds its bands.", "The remaining notes are on the crystal's structure and ground state.", "r²SCAN+U can choose the wrong magnetic order, or give one to a crystal that really has none."], "values": {"band_gap_eV": 1.97, "gap_type": "indirect, but nearly direct", "least_direct_gap_eV": 1.98, "sizes_of_the_largest_moments_within_atomic_spheres_μB": {"Fe": 3.41}}, "structure": {"cell": {"a": 10.076, "b": 3.738, "c": 9.78}, "sites": [["Mg", "2a", 0, 0, 0], ["Fe", "2b", 0.5, 0, 0.3873], ["Ti", "4c", 0.1814, 0, 0.3276], ["Ti", "4c", 0.3149, 0, 0.0607], ["O", "2a", 0, 0, 0.4122], ["O", "2b", 0.5, 0, 0.9891], ["O", "4c", 0.1363, 0, 0.1487], ["O", "4c", 0.1868, 0, 0.8817], ["O", "4c", 0.3074, 0, 0.5085], ["O", "4c", 0.3605, 0, 0.241]], "relaxed_in": "r²SCAN+U (U = 2.5 eV on Fe and 1.4 eV on Ti)", "starting_structure": "a calculated one from the Materials Project"}, "ground_state": {"method": "r²SCAN+U", "program": "dft", "energy_above_hull_meV_per_atom": 1, "band_gap_eV": 1.48, "magnetic_order": "antiferromagnetic"}, "run_times": {"this_property": ["HSE06 single point with band energies (32 atoms, 24 k-points, bands at 3 k-points, spin-polarised): 3.0 min on 16 vCPUs (Intel Xeon).", "PBEsol+U single point, 2 runs (32 atoms, 6 k-points, spin-polarised): 9 to 12 s each on 4 vCPUs.", "PBEsol+U search for the lowest filling of the orbitals (32 atoms, 6 k-points, spin-polarised, light settings): 68 s on 4 vCPUs (Intel Xeon 6975P-C).", "HSE06 single point with band energies (32 atoms, 24 k-points, bands at 3 k-points, spin-polarised): 8.2 min on 16 vCPUs (AMD EPYC).", "Together these used 3.1 vCPU-hours."]}}